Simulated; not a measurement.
{"property": "how strain changes a hop's barrier", "host": "quartz-type GeO2", "formula": "GeO2", "defect": "an interstitial Ga", "symbol": "Ga_i", "method": "Plane-wave PAW DFT, in a supercell of 126 sites with one k-point away from Γ, Gaussian smearing of 0.01 eV and no symmetry, at 0 K and without vibrations, dispersion or spin–orbit coupling. The starts are the lowest form and the highest saddle of the lowest path for long-range travel that a search with elastic bands had found in r²SCAN, without strain and with an older build. r²SCAN relaxed the atoms to 0.005 eV/Å without strain, and to 0.01 at each strain of the series. The saddle, to twice those forces, came from a minimum-mode search that tested its curvature and order once but not its ends, and was mostly followed by relaxations across that mode and our own Newton steps along it. HSE06 and PBEsol each moved the atoms again, without strain. Each method has its own lattice and elastic constants, and its cutoff's middle is 570 eV in r²SCAN, 510 eV in HSE06 and 510 eV in PBEsol. Each relaxed cell was searched for lower electronic states. A strained one starts from the unstrained structure and magnetic order, so another form may come lower under strain. Dipoles come from the stress less the perfect supercell's, averaged over the defect's own symmetry. Charged formation energies have Kumagai and Oba's correction, with r²SCAN's static permittivity and its slope in the strain. Their dipoles take the band edge's own slope, in place of the program's estimated offset. A barrier is a plain difference of energies.", "known_error": "This kind missed its check against measurements. The main methods missed five measured migration volumes, all small, by 93% of their mean size on average. Only one was in a host with a gap, germanium, where r²SCAN has the right sign but over twice the size. No saddle's anisotropy was checked. A migration volume can depend on the supercell's size, mostly in oxides and Ge. In r²SCAN a larger supercell changed 13 of 77 migration volumes by over 10% and 0.5 Å³, with a median of 19% among those. Ten of them were among the 32 in oxides, and two among the five in Ge.", "definitions": "Strain and stress are positive in tension. The conventional cell's a lies along x and its b in the plane of x and y, and tensors are listed as xx, yy, zz, yz, xz and xy. The elastic dipole is minus the formation energy's slope in the strain, with the atoms' chemical potentials fixed. The relaxation volume is that energy's slope in the pressure, where 1 Å³ is 6.24 meV/GPa. It's the crystal's change of volume at a fixed number of sites. An atom's listed neighbours are only its nearest, and may leave out bonds that are over about a tenth longer. A charged defect's values depend on where its electrons go, and have the Fermi level tied to the valence band's top unless they name the conduction band. Where a strain splits either edge, dipoles and slopes take its mean. The barrier is the saddle's energy over the lowest form's, which needn't lie beside it, and leaves out the defect's formation. The migration dipole is the saddle's less the mean over the lowest form's orientations, and a positive migration volume means that pressure raises the barrier. Under biaxial strain the crystal is a film on the named plane with a free face, and under uniaxial stress a bar along the named direction with free sides, both by linear elasticity. Planes or directions that are alike in r²SCAN are listed apart where another method tells them apart. They may be alike only by chance. Otherwise that method's state has less symmetry, or a slight distortion was averaged away in r²SCAN, and then which of them is singled out is arbitrary. Slopes are for the printed orientation under each equivalent plane or direction. The series takes at each sign the one that lowers the energy most, as if the defect could turn, and does so for the form and the saddle separately, so it gives the easiest copy of this hop, which needn't be enough for long-range travel. The barrier's slopes hold only while a strain splits the lowest form's orientations by less than kT.", "notes": ["Another form lay within 0.15 eV of the lowest, and could fall below it under strain.", "This charge needn't be the stable one at a given Fermi level.", "Without strain, one such path runs only along one line, or any equivalent one, and the search found none as low that spreads further."], "host_crystal": {"space_group": "P3_121", "a_b_c_Å": {"r²SCAN": [4.987, 4.987, 5.675], "HSE06": [5.066, 5.066, 5.698], "PBEsol": [4.989, 4.989, 5.691]}, "volume_per_atom_Å3": {"r²SCAN": 13.58, "HSE06": 14.07, "PBEsol": 13.63}, "bulk_modulus_GPa": {"r²SCAN": 40, "HSE06": 37, "PBEsol": 36}, "elastic_constants_in_r²SCAN_GPa": {"C11": 62, "C12": 24, "C13": 25, "C33": 111, "C44": 34, "C66": 19}, "band_gap_eV": {"r²SCAN": 4.22, "HSE06": 5.51, "PBEsol": 3.38}, "gap_under_pressure_meV_per_GPa": {"r²SCAN": 41.7, "HSE06": 56.0, "PBEsol": 31.1}}, "lowest_form": {"charge": 3, "net_spin_μB": 0, "structure_in_r²SCAN": {"point_group_within_0.1_Å": "2", "in_words": "One Ga lies between the sites, with 4 O at 1.87 to 1.88 Å. The host's other largest moves are Ge by 0.35 Å, O by 0.33 Å and O by 0.32 Å.", "nearest_atoms_Å": ["Ga 0.00 0.00 0.00", "O -1.66 -0.64 0.59", "O 0.29 -1.76 -0.56", "O 1.15 0.95 1.15", "O 0.27 1.48 -1.14", "Ge -1.36 -2.38 0.02"]}, "Bader_charges_and_volumes_in_r²SCAN": "Ga +1.99 e and 9.2 Å³; the perfect host's Ge +2.56 e and 7.6 Å³; the perfect host's O -1.28 e and 16.6 Å³", "elastic_dipole_eV": {"r²SCAN": [-0.7, -0.4, 3.1, -0.1, 0.2, 0.2], "HSE06": [-0.8, -0.8, 1.6, 0.0, 0.0, 0.0], "PBEsol": [-0.4, -0.1, 3.3, -0.1, 0.2, 0.3]}, "relaxation_volume_Å3": {"r²SCAN": 0.2, "HSE06": -1.5, "PBEsol": 1.5}, "relaxation_volume_with_the_Fermi_level_at_the_conduction_band_Å3": {"r²SCAN": 20.2, "HSE06": 25.4, "PBEsol": 16.4}}, "saddle": {"charge": 3, "net_spin_μB": 0, "structure_in_r²SCAN": {"point_group_within_0.1_Å": "2", "in_words": "One Ga lies between the sites, with 4 O at 1.85 to 1.95 Å. The host's other largest moves are Ge by 0.42 Å, Ge by 0.40 Å, O by 0.31 Å and O by 0.30 Å.", "nearest_atoms_Å": ["Ga 0.00 0.00 0.00", "O 1.13 1.44 0.30", "O -1.82 -0.27 -0.26", "O 0.14 -1.37 -1.36", "O 1.11 -0.82 1.38", "Ge 2.46 0.37 1.06", "Ge -1.57 -1.95 -1.02", "O 0.20 1.81 -2.12", "O -1.68 0.72 2.17"]}, "Bader_charges_and_volumes_in_r²SCAN": "Ga +1.99 e and 9.1 Å³", "elastic_dipole_eV": {"r²SCAN": [0.2, -1.5, 1.8, 1.0, 1.7, 1.5], "HSE06": [0.3, -1.8, 0.3, 1.7, 0.6, 1.1], "PBEsol": [0.3, -1.3, 1.7, 0.9, 1.5, 1.4]}, "relaxation_volume_Å3": {"r²SCAN": -1.1, "HSE06": -2.4, "PBEsol": -0.5}, "relaxation_volume_with_the_Fermi_level_at_the_conduction_band_Å3": {"r²SCAN": 19.0, "HSE06": 24.5, "PBEsol": 14.4}}, "hop": {"largest_moves_between_its_ends": "Ga by (0.2, 0.1, -1.9) Å", "barrier_eV": {"r²SCAN": 0.38, "HSE06": 0.39, "PBEsol": 0.35}, "migration_dipole_eV": {"r²SCAN": [0.8, -1.0, -1.4, 1.0, 1.7, 1.5], "HSE06": [1.1, -1.0, -1.3, 1.7, 0.6, 1.1], "PBEsol": [0.6, -1.0, -1.6, 0.9, 1.5, 1.4]}, "migration_volume_Å3": {"r²SCAN": -1.2, "HSE06": -0.9, "PBEsol": -2.0}, "slopes_of_the_barrier": {"meV_per_%_of_biaxial_strain": {"(0 0 1)": {"r²SCAN": -4, "HSE06": -7, "PBEsol": -3}}, "meV_per_%_of_strain_under_uniaxial_stress": {"[1 0 0]": {"r²SCAN": -13, "HSE06": -17, "PBEsol": -12}, "[1 1 0]": {"r²SCAN": -13, "HSE06": -7, "PBEsol": -12}, "[0 1 0]": {"r²SCAN": 22, "HSE06": 17, "PBEsol": 21}}}, "classical_rates_with_an_assumed_prefactor_of_1e13_per_s": {"at_400_°C": {"log10_of_hops_per_s": {"r²SCAN": 10.2, "HSE06": 10.1, "PBEsol": 10.4}, "factor_at_1_GPa_of_pressure": {"r²SCAN": 1.1, "HSE06": 1.1, "PBEsol": 1.2}, "range_of_the_methods_in_decades": 0.3}}}, "agreement_of_the_methods": "Each of the defect's volumes and slopes has 3 methods. Of the 8 that aren't close to zero, they differ on the sign of 1 (the volume of the lowest form), and their range is a median 42% of the largest size.", "series_in_r²SCAN": {"hydrostatic_pressure": {"volume_change_%": [-1.5, 0.0, 1.5], "pressure_GPa": [0.62, 0.0, -0.58], "lowest_form": {"mean_distance_from_Ga_to_its_4_nearest_O_Å": [1.876, 1.877, 1.878]}, "saddle": {"mean_distance_from_Ga_to_its_4_nearest_O_Å": [1.899, 1.898, 1.898]}, "barrier_eV": [0.372, 0.377, 0.381]}, "biaxial_strain_on_(0 0 1)": {"strain_%": [-2.0, -1.0, 0.0, 1.0, 2.0], "stress_GPa": [-1.6, -0.77, 0.0, 0.72, 1.4], "volume_change_per_unit_strain": 1.54, "lowest_form": {"mean_distance_from_Ga_to_its_4_nearest_O_Å": [1.874, 1.876, 1.877, 1.878, 1.879]}, "saddle": {"mean_distance_from_Ga_to_its_4_nearest_O_Å": [1.894, 1.897, 1.898, 1.9, 1.902]}, "barrier_eV": [0.381, 0.38, 0.377, 0.372, 0.365]}, "uniaxial_stress_along_[1 0 0]_unless_another_is_named": {"strain_%": [-1.0, 0.0, 1.0], "stress_GPa": [-0.51, 0.0, 0.51], "volume_change_per_unit_strain": 0.52, "lowest_form": {"direction": ["[1 0 0]", null, "[1 1 0]"], "mean_distance_from_Ga_to_its_4_nearest_O_Å": [1.878, 1.877, 1.879]}, "saddle": {"direction": ["[0 1 0]", null, "[1 0 0]"], "mean_distance_from_Ga_to_its_4_nearest_O_Å": [1.901, 1.898, 1.9]}, "barrier_eV": [0.359, 0.377, 0.365]}}, "run_times": ["r²SCAN relaxation and search for lower states of the perfect supercell, in the DFT code (126 atoms): 163 s on 8 vCPUs (AMD EPYC).", "r²SCAN relaxation and search for lower states, in the DFT code (127 atoms): 148 s on 8 vCPUs (AMD EPYC 9755).", "r²SCAN relaxations and searches for lower states under strain of the perfect supercell, in the DFT code, 5 runs (126 atoms): 282 to 510 s each on 8 vCPUs (AMD EPYC).", "r²SCAN relaxations and searches for lower states under strain, in the DFT code (127 atoms): 979 s on 8 vCPUs (AMD EPYC 9755).", "r²SCAN saddle search and search for lower states, in the DFT code (127 atoms): 829 s on 8 vCPUs (AMD EPYC 9755).", "r²SCAN saddle searches and searches for lower states under strain, in the DFT code (127 atoms): 1,134 s on 8 vCPUs (AMD EPYC 9755).", "HSE06 relaxation and search for lower states of the perfect supercell, in the DFT code (126 atoms): 28 s on one H200.", "HSE06 relaxation and search for lower states, in the DFT code (127 atoms): 26 s on one H100.", "HSE06 saddle search and search for lower states, in the DFT code (127 atoms): 34 s on one H100.", "PBEsol relaxation and search for lower states of the perfect supercell, in the DFT code (126 atoms): 83 s on 8 vCPUs (AMD EPYC).", "PBEsol relaxation and search for lower states, in the DFT code (127 atoms): 117 s on 8 vCPUs (AMD EPYC 9755).", "PBEsol saddle search and search for lower states, in the DFT code (127 atoms): 89 s on 8 vCPUs (AMD EPYC 9755)."]}